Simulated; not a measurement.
{"formula": "TlFeC3O4N", "space_group": "P2_13", "property": "band gap under pressure", "method": {"name": "r²SCAN, from cells of slightly less and more volume with the shape and atoms relaxed, at 0 K", "program": "dft", "known_error": "In our tests of r²SCAN on nine mostly stiff crystals without moments, the gap's dE/d ln V was on average 1.0 eV from the measured one and its dE/dP 7 meV per GPa, though a soft crystal's error per GPa can be many times that."}, "notes": ["The slopes leave out spin–orbit coupling, which can change them.", "The remaining notes are on the crystal's structure and ground state.", "The gap in r²SCAN is typically 20 to 30% too narrow, by our tests.", "With spin–orbit coupling a gap in r²SCAN is usually too narrow, so it needn't be nearer the real one than the gap without."], "caution": "Some of these results are doubtful; see the notes after them.", "values": {"gap_slope_with_pressure_meV_per_GPa": -78.2, "gap_slope_with_log_volume_eV": 0.93, "least_direct_gap_slope_with_log_volume_eV": 0.87, "hydrostatic_bulk_modulus_GPa": 11.9}, "structure": {"cell": {"a": 8.855}, "sites": [["Tl", "4a", 0.0615, 0.0615, 0.0615], ["Fe", "4a", 0.557, 0.557, 0.557], ["C", "12b", 0.0613, 0.9115, 0.6396], ["O", "4a", 0.7412, 0.7412, 0.7412], ["O", "12b", 0.0688, 0.8895, 0.7681], ["N", "4a", 0.6642, 0.6642, 0.6642]], "relaxed_in": "r²SCAN", "starting_structure": "a measured one from the Crystallography Open Database"}, "ground_state": {"method": "r²SCAN", "program": "dft", "energy_above_hull_meV_per_atom": 450, "band_gap_eV": 2.84, "band_gap_with_spin_orbit_eV": 2.71, "magnetic_order": "none"}, "notes_on_the_results": {"notes": ["With 2% less and more volume (steps of 0.02 in ln V), and the shape and atoms relaxed, the pressure changes by +0.25 and −0.22 GPa, which is a bulk modulus of 11.9 GPa.", "The r²SCAN gap changes by −19 meV when squeezed and by +18 meV when stretched, so dE/d ln V is 0.93 eV and dE/dP is −78.2 meV per GPa.", "The least direct gap changes by −18 meV when squeezed and by +17 meV when stretched, so its dE/d ln V is 0.87 eV and its dE/dP is −73.6 meV per GPa.", "A slope of under 1 eV in the volume is within the method's error, so even its sign is unsure.", "The remaining notes are on the crystal's structure and ground state.", "The ground state's band edges weren't searched for again with spin–orbit coupling, so its gap with that may be too wide."]}, "run_times": {"this_property": ["r²SCAN relaxation in a fixed cell, 3 runs (40 atoms, 54 k-points): from 30 s (2 steps) to 69 s (6 steps) on 16 vCPUs (Intel Xeon), summing to 2.6 min.", "r²SCAN single point with band energies, 3 runs (40 atoms, 3×3×3 k-mesh): from 15 s (bands at 11 k-points) to 17 s (bands at 10 k-points) on 16 vCPUs (Intel Xeon), summing to 47 s.", "Together these used 54 vCPU-minutes."]}}